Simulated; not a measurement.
{"formula": "Ca5PbBr12", "space_group": "C2/m", "property": "band gap", "method": {"name": "HSE06, without phonons or spin–orbit coupling, but for the values that name the coupling", "program": "dft", "known_error": "In our tests on ten halides of Tl or Pb, HSE06 without spin–orbit coupling missed the measured gap by 0.3 eV on average, either way."}, "notes": ["Whether the gap is direct is left open, since the calculated cell is nearly 3 copies of a smaller one, whose bands it folds together.", "The change that spin–orbit coupling makes to the gap is from HSE06 made self-consistent with it.", "In our tests on five halides of Tl or Pb, HSE06's gap with the coupling was 0.4 to 1.0 eV narrower than the measured one."], "structure": {"cell": {"a": 7.379, "b": 12.781, "c": 12.716, "beta": 101.16}, "sites": [["Ca", "2a", 0, 0, 0], ["Ca", "4g", 0, 0.3336, 0], ["Ca", "4h", 0, 0.1667, 0.5], ["Pb", "2d", 0, 0.5, 0.5], ["Br", "4i", 0.1952, 0, 0.6283], ["Br", "4i", 0.3749, 0, 0.1244], ["Br", "8j", 0.1257, 0.1666, 0.877], ["Br", "8j", 0.2166, 0.3262, 0.6283]], "relaxed_in": "r²SCAN+rVV10", "starting_structure": "a calculated one from the Alexandria database"}, "values": {"band_gap_eV": 4.75, "gap_type": null, "least_direct_gap_eV": null, "band_gap_with_spin_orbit_eV": 4.11}, "ground_state": {"method": "r²SCAN+rVV10", "program": "dft", "energy_above_hull_meV_per_atom": 7, "band_gap_eV": 4.24, "band_gap_with_spin_orbit_eV": 3.6, "magnetic_order": "none"}, "run_times": {"this_property": ["HSE06 single point with band energies, 2 runs (18 atoms, 12 k-points): 21 s (bands at 1 k-point) and 35 s (bands at 4 k-points) on 16 vCPUs (Intel Xeon).", "HSE06+SOC single point with band energies (18 atoms, 12 k-points, bands at 1 k-point): 2.6 min on 32 vCPUs (Intel Xeon).", "Together these used 98 vCPU-minutes."]}}